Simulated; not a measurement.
{"formula": "La2RhIr3", "space_group": "R-3m", "property": "Mössbauer parameters", "of": {"nucleus": "193Ir"}, "method": {"name": "r²SCAN", "program": "dft", "known_error": "These runs use's own PAW data, which differ from the ground state's."}, "notes": ["Spin–orbit coupling is left out, which can move the gradients at and beside Ir. In our tests it moved some heavy elements' by next to nothing, and Bi's in Bi₂Se₃ by over half."], "values": {"sites": {"Ir": {"isomer_shift_mm_per_s": 1.19, "quadrupole_splitting_mm_per_s": -3.88, "Vzz_1e21_V_per_m2": -25.1, "asymmetry": 0.13, "Vzz_axis": "at 33° to its shortest bond (to Ir)"}}}, "structure": {"cell": {"a": 5.429, "c": 13.36}, "sites": [["La", "6c", 0, 0, 0.3755], ["Rh", "3a", 0, 0, 0], ["Ir", "9d", 0.5, 0, 0.5]], "relaxed_in": "r²SCAN", "starting_structure": "a calculated one from the Alexandria database"}, "ground_state": {"method": "r²SCAN", "program": "dft", "energy_above_hull_meV_per_atom": 0, "magnetic_order": "none"}, "notes_on_the_results": {"notes": ["The parameters are for atoms at rest. Velocities are for the γ ray of 73 keV. The splitting has the sign of eQVzz, for the ground level's tabulated quadrupole moment Q of +751 mb (Stone, IAEA, INDC(NDS)-0833, 2021).", "By Löwdin's projections in the DFT code, Ir's d orbitals hold 7.98 electrons, and dxy + dx²−y² − (dxz + dyz)/2 − dz² is +0.25, with z along the axis of Vzz. These counts move charge from anions to cations, so they compare only between sites with like neighbours, and to about 0.03 electron. A positive imbalance makes Vzz more positive, but uneven p orbitals, which aren't counted, often outweigh it.", "The isomer shift is against Ir metal, from the density at the nucleus by a straight line that is fitted to the measured shifts of 7 sites. So few sites make the known error itself unsure, and five of them are complex ions, which we calculated in salts of our own choice.", "The remaining notes are on the crystal's structure and ground state.", "Spin–orbit coupling takes the ground state's density of states at the Fermi level from 0.36 to 0.49 per eV per atom."]}, "run_times": {"this_property": ["r²SCAN single point with electric field gradients (6 atoms, 15×15×15 k-mesh): 1.8 min on 4 vCPUs (Intel Xeon).", "r²SCAN single point with electric field gradients on a coarser k-mesh as a check (6 atoms, 12×12×12 k-mesh): 75 s on 4 vCPUs (Intel Xeon).", "r²SCAN single point (6 atoms, 9×9×9 k-mesh): 16 s on 4 vCPUs (AMD EPYC).", "Together these used 13 vCPU-minutes."]}}